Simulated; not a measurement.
{"material": "amorphous Zr₀.₆Ge₀.₄O₂ on 3C-SiC", "family": "amorphous insulators on silicon, germanium and other cubic channels", "design": {"channel": "3C-SiC", "host": "Zr", "guest": "Ge", "share": 0.4, "nitrogen": 0}, "what": "one cell of amorphous Zr₀.₆Ge₀.₄O₂", "formula": "Zr21Ge14O70", "method": "Quenched from the melt with the learned potential PET-MAD, which also gave the vibrations, and relaxed with its cell in r²SCAN (our DFT code). The gap with vibrations is from one snapshot, so its difference from the gap at rest is noisy. A gap is at Γ. It passes over one filled level for every 20 anions, and up to as many empty ones that are spread over fewer than ten atoms. The optical permittivity is from r²SCAN in VASP.", "check_against_measurements": {"summary": "This method failed its check, against internal photoemission from one group on 12 channels and photoemission from seven groups on silicon. Between channels, a change in the insulator's conduction edge over the channel's valence edge was 0.68 eV off (root mean square), where 0.5 was allowed and predicting no change gives 0.70. A change of insulator was 0.69 eV off for electrons, against 0.64, and 0.87 for holes, against 0.92. Without silica, both were about twice as far off as predicting no change. Against internal photoemission, the conduction edges of insulators other than silica lay 0.5 eV too low on silicon, on average, and 0.5 eV too high on germanium. Barriers for holes were 0.7 eV too high on average, and Al₂O₃'s and HfO₂'s on silicon 0.9 to 2.3 eV too high. Nine of the alloy channels weren't compared, SiGe among them. The channel's gap, which the barrier for electrons subtracts, is unchecked, as are the density, the permittivity and the bonds.", "properties": {}}, "caveats": ["By our own rule, a cell is partly crystallised if its cations' strongest Bragg peak is over half a perfect crystal's. Glassy ones have 0.15 to 0.4 of it, and some lie between.", "The hybrid's gaps of these glasses can miss those of real films by about 2 eV either way. Silica's is 9.9 eV against a measured 8.9 (Afanas'ev and Stesmans, 2000)."], "quench_ps": 14.4, "partly_crystallised": false, "density_g_cm3": 4.218, "optical_permittivity_zz": 3.322, "gap_ev": {"r2scan": 4.469, "hse06": 5.596, "dielectric_dependent_pbe0": 6.866, "dielectric_dependent_pbe0_with_vibrations": 6.635}, "cations": {"Ge": {"anions_around": 4.214, "median_bond_angstrom": 1.763}, "Zr": {"anions_around": 5.952, "median_bond_angstrom": 2.103}}, "largest_force_left_ev_angstrom": 0.064, "structure_from_learned_potential": {"lattice_angstrom": [[11.674, 0.0, 0.0], [0.0, 11.674, 0.0], [0.0, 0.0, 11.674]], "sites_fractional": [["Ge", 0.1022, 0.0301, 0.2564], ["O", 0.7962, 0.794, 0.6859], ["O", 0.2945, 0.3597, 0.0195], ["Ge", 0.4947, 0.7633, 0.4493], ["O", 0.9766, 0.1026, 0.2883], ["O", 0.9574, 0.497, 0.7286], ["O", 0.5346, 0.0071, 0.0735], ["O", 0.252, 0.7694, 0.1529], ["O", 0.0649, 0.413, 0.955], ["O", 0.7015, 0.1832, 0.4043], ["O", 0.4996, 0.5128, 0.908], ["O", 0.7297, 0.9702, 0.335], ["O", 0.7343, 0.8134, 0.1406], ["O", 0.803, 0.7286, 0.3715], ["Zr", 0.7328, 0.2875, 0.8194], ["Ge", 0.7229, 0.8249, 0.2931], ["Zr", 0.5781, 0.858, 0.0262], ["O", 0.7506, 0.3899, 0.3153], ["Ge", 0.5927, 0.5354, 0.7945], ["Zr", 0.5901, 0.3164, 0.3452], ["O", 0.0452, 0.3473, 0.5732], ["Ge", 0.1846, 0.4669, 0.026], ["Zr", 0.6555, 0.0416, 0.49], ["O", 0.3452, 0.5167, 0.5286], ["O", 0.0009, 0.9007, 0.5824], ["O", 0.5192, 0.1158, 0.5748], ["O", 0.3081, 0.0624, 0.4763], ["Zr", 0.4693, 0.4044, 0.0359], ["O", 0.1566, 0.5037, 0.4179], ["O", 0.2453, 0.1005, 0.2453], ["O", 0.6039, 0.6851, 0.7855], ["O", 0.2443, 0.5821, 0.9552], ["Zr", 0.3055, 0.9393, 0.8596], ["Ge", 0.1086, 0.824, 0.6548], ["O", 0.3551, 0.8043, 0.5082], ["Zr", 0.2846, 0.1825, 0.0762], ["O", 0.8197, 0.2948, 0.6721], ["O", 0.4555, 0.2266, 0.055], ["O", 0.7844, 0.0089, 0.5829], ["Zr", 0.6205, 0.1557, 0.047], ["Ge", 0.0515, 0.7728, 0.9182], ["O", 0.1294, 0.9066, 0.3416], ["Ge", 0.9135, 0.4019, 0.6211], ["Zr", 0.8556, 0.0043, 0.95], ["Zr", 0.7435, 0.4065, 0.1406], ["Zr", 0.5278, 0.601, 0.233], ["O", 0.2289, 0.9087, 0.6937], ["Zr", 0.3889, 0.9658, 0.5868], ["O", 0.9786, 0.1119, 0.9738], ["O", 0.0128, 0.6375, 0.9709], ["Zr", 0.4744, 0.2688, 0.6504], ["Zr", 0.9867, 0.2664, 0.0319], ["Ge", 0.7336, 0.7549, 0.8143], ["Zr", 0.2064, 0.375, 0.5346], ["O", 0.8991, 0.9937, 0.7874], ["O", 0.5308, 0.4685, 0.6723], ["O", 0.5818, 0.772, 0.32], ["O", 0.9925, 0.7379, 0.1811], ["O", 0.6998, 0.8752, 0.9013], ["O", 0.9333, 0.8447, 0.9833], ["O", 0.4188, 0.9998, 0.749], ["O", 0.1494, 0.4899, 0.1709], ["O", 0.4506, 0.2049, 0.3169], ["O", 0.5416, 0.904, 0.5023], ["O", 0.7265, 0.4706, 0.814], ["O", 0.5563, 0.4207, 0.1937], ["O", 0.5096, 0.7256, 0.1073], ["O", 0.4084, 0.6625, 0.3547], ["Zr", 0.9097, 0.5078, 0.8876], ["O", 0.8601, 0.5101, 0.0645], ["O", 0.8725, 0.3359, 0.9128], ["O", 0.726, 0.1322, 0.9072], ["O", 0.2336, 0.2774, 0.4043], ["O", 0.2695, 0.0748, 0.9517], ["O", 0.837, 0.488, 0.525], ["O", 0.1949, 0.814, 0.9292], ["O", 0.7718, 0.053, 0.1098], ["O", 0.6607, 0.2249, 0.1979], ["O", 0.0269, 0.7751, 0.7711], ["O", 0.8702, 0.2763, 0.1568], ["O", 0.3098, 0.2984, 0.6504], ["O", 0.0972, 0.9454, 0.1326], ["O", 0.5621, 0.2704, 0.7916], ["Ge", 0.5016, 0.5157, 0.5271], ["Zr", 0.7906, 0.552, 0.3776], ["O", 0.5106, 0.3519, 0.5006], ["O", 0.1551, 0.7052, 0.5811], ["O", 0.3993, 0.5469, 0.1233], ["O", 0.5879, 0.5135, 0.3945], ["Ge", 0.3184, 0.162, 0.3674], ["O", 0.4221, 0.833, 0.9372], ["Zr", 0.8638, 0.6872, 0.0886], ["Ge", 0.1214, 0.8116, 0.2185], ["Zr", 0.3397, 0.6999, 0.0337], ["Ge", 0.8754, 0.9216, 0.6622], ["O", 0.1335, 0.2412, 0.111], ["O", 0.7097, 0.5861, 0.1991], ["O", 0.5435, 0.6629, 0.5505], ["O", 0.8029, 0.6639, 0.912], ["Ge", 0.0857, 0.5489, 0.291], ["O", 0.6467, 0.3395, 0.0032], ["O", 0.9404, 0.5311, 0.2971], ["Zr", 0.2566, 0.6567, 0.4566], ["Zr", 0.8076, 0.133, 0.2557], ["O", 0.1445, 0.6871, 0.322]]}, "structure_after_r2scan": {"lattice_angstrom": [[11.397, 0.077, 0.194], [0.077, 11.642, 0.032], [0.194, 0.032, 12.028]], "sites_fractional": [["Ge", 0.1088, 0.0312, 0.2575], ["O", 0.793, 0.7941, 0.6925], ["O", 0.2959, 0.3555, 0.0198], ["Ge", 0.4936, 0.7652, 0.4454], ["O", 0.9817, 0.1071, 0.292], ["O", 0.9483, 0.5002, 0.7269], ["O", 0.5317, 0.01, 0.0849], ["O", 0.2553, 0.7688, 0.1462], ["O", 0.0682, 0.4113, 0.9509], ["O", 0.7095, 0.1849, 0.4032], ["O", 0.4914, 0.5149, 0.9127], ["O", 0.7326, 0.9722, 0.3323], ["O", 0.7372, 0.8159, 0.1424], ["O", 0.8008, 0.7295, 0.3701], ["Zr", 0.7279, 0.2878, 0.8239], ["Ge", 0.7246, 0.8271, 0.291], ["Zr", 0.58, 0.8611, 0.0361], ["O", 0.7562, 0.3901, 0.3135], ["Ge", 0.5837, 0.5364, 0.7966], ["Zr", 0.5932, 0.3188, 0.3496], ["O", 0.0409, 0.3531, 0.5714], ["Ge", 0.1844, 0.4652, 0.0242], ["Zr", 0.6531, 0.045, 0.4867], ["O", 0.3424, 0.5192, 0.5259], ["O", 0.0006, 0.9032, 0.5895], ["O", 0.515, 0.1174, 0.5761], ["O", 0.302, 0.0573, 0.4762], ["Zr", 0.4698, 0.4061, 0.0426], ["O", 0.1611, 0.5019, 0.4089], ["O", 0.2537, 0.1027, 0.2479], ["O", 0.598, 0.6863, 0.7869], ["O", 0.2469, 0.5808, 0.9571], ["Zr", 0.3133, 0.9358, 0.8575], ["Ge", 0.1082, 0.8219, 0.6566], ["O", 0.3503, 0.8047, 0.5055], ["Zr", 0.2876, 0.1746, 0.0749], ["O", 0.8124, 0.2983, 0.6756], ["O", 0.4566, 0.2297, 0.076], ["O", 0.7767, 0.0067, 0.5829], ["Zr", 0.6236, 0.1562, 0.0589], ["Ge", 0.0546, 0.7696, 0.9142], ["O", 0.13, 0.9034, 0.3359], ["Ge", 0.9051, 0.407, 0.622], ["Zr", 0.8558, 0.0047, 0.9474], ["Zr", 0.7454, 0.4071, 0.1449], ["Zr", 0.5263, 0.602, 0.2339], ["O", 0.2297, 0.9052, 0.6942], ["Zr", 0.3839, 0.9626, 0.5862], ["O", 0.9837, 0.1094, 0.9581], ["O", 0.013, 0.6352, 0.9672], ["Zr", 0.4741, 0.2713, 0.6522], ["Zr", 0.9885, 0.2624, 0.0201], ["Ge", 0.7282, 0.7553, 0.819], ["Zr", 0.2066, 0.3767, 0.5308], ["O", 0.8892, 0.9948, 0.7861], ["O", 0.5238, 0.4755, 0.6754], ["O", 0.5781, 0.7779, 0.3147], ["O", 0.9924, 0.7394, 0.1754], ["O", 0.6966, 0.876, 0.9058], ["O", 0.9356, 0.845, 0.9812], ["O", 0.4273, 0.9855, 0.7427], ["O", 0.1463, 0.4845, 0.1658], ["O", 0.4644, 0.1945, 0.3345], ["O", 0.54, 0.9055, 0.497], ["O", 0.7198, 0.4705, 0.8183], ["O", 0.5557, 0.4219, 0.1994], ["O", 0.5142, 0.7206, 0.1052], ["O", 0.4066, 0.6648, 0.3542], ["Zr", 0.9079, 0.5078, 0.8852], ["O", 0.8585, 0.5091, 0.0597], ["O", 0.8735, 0.3356, 0.9064], ["O", 0.7215, 0.1331, 0.9142], ["O", 0.2385, 0.277, 0.4051], ["O", 0.285, 0.0746, 0.9464], ["O", 0.8287, 0.4895, 0.5249], ["O", 0.1997, 0.811, 0.9257], ["O", 0.7775, 0.0545, 0.1104], ["O", 0.6634, 0.2278, 0.2037], ["O", 0.0292, 0.7687, 0.7725], ["O", 0.8734, 0.2742, 0.1477], ["O", 0.3061, 0.2987, 0.646], ["O", 0.1032, 0.951, 0.1348], ["O", 0.5554, 0.2739, 0.7928], ["Ge", 0.5021, 0.518, 0.5299], ["Zr", 0.7884, 0.5529, 0.3791], ["O", 0.5193, 0.3555, 0.5077], ["O", 0.1482, 0.7045, 0.5769], ["O", 0.3977, 0.5467, 0.127], ["O", 0.5864, 0.5143, 0.3933], ["Ge", 0.3229, 0.1574, 0.3713], ["O", 0.4291, 0.8359, 0.9427], ["Zr", 0.8651, 0.6862, 0.0853], ["Ge", 0.1218, 0.8117, 0.2141], ["Zr", 0.3454, 0.6963, 0.0298], ["Ge", 0.8681, 0.9238, 0.6644], ["O", 0.1298, 0.229, 0.1055], ["O", 0.7118, 0.588, 0.2028], ["O", 0.545, 0.6655, 0.544], ["O", 0.7984, 0.6646, 0.914], ["Ge", 0.0892, 0.5458, 0.2867], ["O", 0.6472, 0.3399, 0.0094], ["O", 0.9408, 0.53, 0.2963], ["Zr", 0.2507, 0.6585, 0.4508], ["Zr", 0.8122, 0.1336, 0.2548], ["O", 0.144, 0.6854, 0.3147]]}, "run_times": ["r²SCAN and HSE06 on the channel's crystal in our DFT code (8 atoms): 9 s on 16 vCPUs (AMD EPYC).", "melt, quench and vibrations of the glass with PET-MAD, 6 runs (105 atoms): 1,960 to 2,184 s each on 4 vCPUs (AMD EPYC).", "r²SCAN relaxation of the glass in our DFT code, 6 runs (105 atoms): 187 to 581 s each on 16 vCPUs (AMD EPYC, Intel Xeon).", "levels of the glass in our DFT code, once with HSE06 and twice with dielectric-dependent PBE0, 6 runs (105 atoms): 316 to 490 s each on 16 vCPUs (AMD EPYC).", "melt and quench of the insulator on the channel with PET-MAD, 10 runs (234 atoms): 622 to 1,656 s each on 16 vCPUs (AMD EPYC, Intel Xeon).", "r²SCAN relaxation of the stack in our DFT code, 10 runs (234 atoms): 103 to 192 s each on 16 vCPUs (AMD EPYC)."]}